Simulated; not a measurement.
{"molecule": "Hf(OEt)", "what": "How ethoxohafnium ionises, takes up an electron and breaks into ions, in the gas", "formula": "C2H5HfO", "ligands": {"OEt": "ethoxo"}, "about": "Each species is calculated as one molecule in vacuum, in its lowest form found. Molecules are chosen to fill series, and some have never been made.", "series": ["The ions of M(OEt), in the gas", "The ions of HfX, in the gas", "The ions of HfClₙ(OEt), in the gas", "The ions of Hf(NMe2)ₙ(OEt), in the gas", "The ions of Hf(OEt)ₙ, in the gas", "Ions by the loss of OEt from M(OEt), in the gas", "Ions by the loss of X from HfX, in the gas", "Ions by the loss of OEt from HfClₙ(OEt), in the gas", "Ions by the loss of OEt from Hf(NMe2)ₙ(OEt), in the gas", "Ions by the loss of OEt from Hf(OEt)ₙ, in the gas"], "method": {"program": "PySCF 2.15.1, with density fitting. Our own code converges most of its orbitals, by direct minimisation, moves the atoms, and does some of its sums in a faster order.", "structures": "Relaxed in ωB97X-D3(BJ) and def2-TZVP (def2-SVP on C and H past 12 atoms), with core potentials beyond Kr, and with diffuse s and p functions for an anion. Differences of its forces gave the harmonic vibrations. Hirshfeld's charges and spins rest on spherical, spin-restricted Hartree–Fock atoms in their ground configurations, with fractional fillings.", "search": "A neutral's shapes, conformers and spins were searched with the learned potential OrbMol-v2, and then with DFT. Each ion was relaxed in its likely spins, first in def2-SVP, from the neutral's structure, from forms that the potential proposed and, with up to 8 atoms, from stretched and bent ones. It's the lowest form that any start reached, even if its bonds changed. Other isomers weren't searched for, and may lie lower.", "energies": "Differences of single points on those structures, with all electrons and scalar relativity (X2C), in x2c-TZVPPall with diffuse s, p and d functions (on H, x2c-TZVPall with a diffuse s). Each electronic state is the lowest found in ωB97X-D3(BJ), and the other methods start from it. Open shells are unrestricted, and so is a singlet where that was found to lower it. The main method is ωB97M-V, whose VV10 term is added after convergence, and B2GP-PLYP is a double hybrid. Each species has the spin that is lowest in ωB97M-V, unless all three other functionals put another lower. PBE0, and r²SCAN more so, tend to spread a hole or an extra electron too widely, which makes such ions too stable. An anion counts only if it holds its electron, in ωB97M-V and at its own structure, since the energy of one that doesn't depends on the basis.", "CCSD(T)": "On BHandHLYP's determinant of the same state, in x2c-QZVPPall with diffuse s to f functions (on H, x2c-TZVPPall with diffuse s and p). The empty orbitals are cut to the natural ones with fillings over about 10⁻⁴, and MP2 adds the rest. The valence is correlated, with the outer core of groups 1 to 12 and the filled d shell of groups 13 and 14. It isn't extrapolated to a complete basis.", "shared_terms": "Every method's value includes the same spin–orbit shift, from two-component X2C with Boettger's screening, in a split-valence basis, with 30% exact and 70% non-collinear Slater exchange, whose spin part is scaled where a transition metal's spin would otherwise change. In tests that scaling itself lowered a state by up to 0.14 eV (2% of an ionisation energy), and which states had it isn't recorded. The shift can also miss much of a degenerate level's lowering, which matters most in small radicals of heavy metals. Adiabatic values and thresholds are for 0 K, with the same unscaled zero-point energies. Vertical ones have none. An affinity is positive where the anion lies below the neutral.", "neutrals_whose_search_was_refined_in_PBE0-D3(BJ)_in_dft": ["OEt"]}, "checks_against_measurements": ["On 24 measured vertical ionisation energies of transition metals' compounds (d⁰ and d¹⁰ halides and oxides, metallocenes and two carbonyls), ωB97M-V is off by a mean of 0.22 eV (2.3%), which passes the limit of 5% that was set beforehand, as do its trends. It had no case like this one, so this counts as unchecked.", "On 23 measured adiabatic ionisation energies of transition metals' compounds (small oxides, carbonyls, Cp compounds and three monofluorides), ωB97M-V is off by a mean of 0.22 eV (2.9%), which passes the limit of 5% that was set beforehand, as do its trends. It had no case like this one, so this counts as unchecked.", "On 16 measured thresholds of dissociative ionisation (of halomethanes, three hydrides and three carbonyls), ωB97M-V is off by a mean of 0.25 eV (2.1%), which passes the limit of 3% that was set beforehand, as do its trends. It had no case like this one, so this counts as unchecked.", "Vertical affinities and the other thresholds have no check of their own."], "check_of_the_search": "120 of these molecules, of up to 25 atoms, were drawn at random and calculated again from other starts, with twice the search. Of 63 main-group ones, 59 kept their ionisation energies and adiabatic affinity within 0.05 eV (about 0.5% of an ionisation energy), and in 1 a value changed by over 0.2 eV or only one search found the ion. Of 57 with a transition metal, 54 kept their ionisation energies and adiabatic affinity within 0.05 eV (about 0.5% of an ionisation energy), and in none a value changed by over 0.2 eV or only one search found the ion.", "check_in_a_second_code": "Psi4 1.11 repeated ωB97M-V's single points for 56 small molecules drawn at random, from its own first guess and with no search for the electronic state. Of 99 adiabatic ionisation energies and affinities, 88 agree within 0.02 eV (about 0.2% of an ionisation energy, or 1% of an affinity), and 9 differ by over 0.1 eV. In 8 of those Psi4's total energies are the higher, as they would be if it stopped in a higher state. The median difference is 0.3 meV. ", "doubts": ["One determinant may give only part of the spin–orbit lowering of the free Hf, so thresholds that produce it may be too high.", "One determinant may give only part of the spin–orbit lowering of the free Hf⁺, so thresholds that produce it may be too high.", "Some of these results are doubtful; see the notes after them."], "ionisation": {"vertical_ionisation_energy": {"eV": {"ωB97M-V": 6.2, "PBE0-D3(BJ)": 6.2, "r²SCAN-D4": 6.15, "B2GP-PLYP-D3(BJ)": 6.17, "CCSD(T)": 6.22}, "agreement": "They agree on its sign, and span 0.07 eV (1% of ωB97M-V's).", "of_which_eV": {"spin–orbit": 0.09}}, "adiabatic_ionisation_energy": {"eV": {"ωB97M-V": 6.02, "PBE0-D3(BJ)": 6.04, "r²SCAN-D4": 6.01, "B2GP-PLYP-D3(BJ)": 5.93, "CCSD(T)": 6.05}, "agreement": "They agree on its sign, and span 0.12 eV (2% of ωB97M-V's).", "of_which_eV": {"zero-point": 0.01, "spin–orbit": 0.09}}, "the_ion's_relaxation_from_the_neutral's_structure_in_ωB97M-V_eV": -0.19, "the_orbital_that_is_emptied_in_ωB97M-V": {"percent_on": {"Hf 5d": 91, "beyond the free atoms' filled and partly filled shells": 9}, "rms_radius_Å": 1.4, "note": "One of the two states is a broken-symmetry singlet, which can make this orbital too local.", "without_that_electron_it_is_a": "singlet"}}, "attachment": {"notes": ["At the neutral's structure, Hf(OEt)⁻ isn't bound in these calculations, so no vertical affinity is given.", "The lowest form found of Hf(OEt)⁻ doesn't hold its electron in ωB97M-V."]}, "breaking": {"a_threshold_is": "The least energy that an electron has to bring, for two parts at rest in their lowest forms. An ion can appear later than that, since no barrier or rate of breaking is calculated, and attachment happens only at the molecule's resonances, which aren't calculated either. A negative threshold means that the step gives out energy. To break a bond into neutrals or an ion pair, an electron usually has to excite the molecule first, which can take several eV more than the energy given. Only the breaks that are listed were calculated, and another, such as one within a ligand or the loss of H2 or HX, may need less.", "breaks": [{"parts": [{"species": "Hf", "name": "hafnium atom", "spins": {"Hf": "triplet", "Hf⁺": "doublet"}, "in_ωB97M-V_eV": {"adiabatic ionisation energy": 6.46}, "notes": ["No form of Hf⁻ was found that holds its electron and lies less than 1 eV above Hf, in ωB97X-D3(BJ) and without zero-point energy."]}, {"species": "OEt", "name": "ethoxyl radical", "spins": {"OEt": "doublet", "OEt⁺": "singlet", "OEt⁻": "singlet"}, "in_ωB97M-V_eV": {"adiabatic ionisation energy, to OEt⁺ (rearranged)": 6.28, "adiabatic electron affinity": 1.55}, "notes": ["OEt⁺ has 1 stretched or broken C–H bond (1.89 Å) and 1 new O–H contact at a bonding distance (0.98 Å).", "In the search's def2-SVP, the lowest form with the neutral's bonds is a triplet 3.9 eV higher, which may not be a minimum."]}], "thresholds": [{"bond dissociation energy at 0 K": "Hf(OEt) → Hf + OEt", "eV": {"ωB97M-V": 5.13, "PBE0-D3(BJ)": 5.06, "r²SCAN-D4": 5.1, "B2GP-PLYP-D3(BJ)": 5.31, "CCSD(T)": 5.33}, "agreement": "They agree on its sign, and span 0.27 eV (5% of ωB97M-V's).", "of_which_eV": {"zero-point": -0.15, "spin–orbit": 0.01}}, {"dissociative ionisation": "e⁻ + Hf(OEt) → Hf⁺ + OEt + 2 e⁻", "eV": {"ωB97M-V": 11.59, "PBE0-D3(BJ)": 11.64, "r²SCAN-D4": 11.65, "B2GP-PLYP-D3(BJ)": 11.8, "CCSD(T)": 11.77}, "agreement": "They agree on its sign, and span 0.21 eV (2% of ωB97M-V's).", "of_which_eV": {"zero-point": -0.15, "spin–orbit": -0.18}, "dissociation_energy_of_Hf(OEt)⁺_into_these_in_ωB97M-V_eV": 5.57}, {"dissociative ionisation": "e⁻ + Hf(OEt) → Hf + OEt⁺ (rearranged) + 2 e⁻", "eV": {"ωB97M-V": 11.41, "PBE0-D3(BJ)": 11.47, "r²SCAN-D4": 11.54, "B2GP-PLYP-D3(BJ)": 11.59, "CCSD(T)": 11.65}, "agreement": "They agree on its sign, and span 0.24 eV (2% of ωB97M-V's).", "of_which_eV": {"zero-point": -0.03, "spin–orbit": 0.01}, "dissociation_energy_of_Hf(OEt)⁺_into_these_in_ωB97M-V_eV": 5.39}, {"dissociative attachment": "e⁻ + Hf(OEt) → Hf + OEt⁻", "eV": {"ωB97M-V": 3.58, "PBE0-D3(BJ)": 3.6, "r²SCAN-D4": 3.61, "B2GP-PLYP-D3(BJ)": 3.7, "CCSD(T)": 3.68}, "agreement": "They agree on its sign, and span 0.12 eV (3% of ωB97M-V's).", "of_which_eV": {"zero-point": -0.14, "spin–orbit": 0.01}}, {"ion pair": "e⁻ + Hf(OEt) → Hf⁺ + OEt⁻ + e⁻", "eV": {"ωB97M-V": 10.04, "PBE0-D3(BJ)": 10.18, "r²SCAN-D4": 10.15, "B2GP-PLYP-D3(BJ)": 10.19, "CCSD(T)": 10.11}, "agreement": "They agree on its sign, and span 0.15 eV (1% of ωB97M-V's).", "of_which_eV": {"zero-point": -0.14, "spin–orbit": -0.18}}]}], "notes": ["In ωB97M-V the lowest dissociative ionisation here is e⁻ + Hf(OEt) → Hf + OEt⁺ (rearranged) + 2 e⁻, at 11.41 eV. It's the lowest in the other methods too.", "Of the thresholds given, the lowest whose ion keeps its own bonds is e⁻ + Hf(OEt) → Hf⁺ + OEt + 2 e⁻, at 11.59 eV."]}, "structures": [{"species": "Hf(OEt)", "spin": "doublet", "⟨S²⟩_in_ωB97M-V": 0.76, "spins_relaxed": ["doublet", "quartet"], "starts_relaxed": {"by the learned potential": 50, "by DFT": 2}, "in_ωB97X-D3(BJ)": {"parts": [{"part": "Hf", "count": 1, "Hirshfeld_charge_e": 0.17, "Hirshfeld_spin": 0.99}, {"part": "OEt", "count": 1, "distances_Å": {"Hf–O": 1.874}, "Hirshfeld_charge_e": -0.17, "Hirshfeld_spin": 0.0}], "zero_point_energy_eV": 1.91, "atoms_Å": "Hf 0.000 0.000 0.000; C -3.845 1.269 -0.207; C -2.587 2.008 0.211; O -1.460 1.167 0.133; H -4.014 0.406 0.441; H -4.713 1.931 -0.140; H -3.756 0.915 -1.237; H -2.416 2.875 -0.436; H -2.676 2.370 1.240"}}, {"species": "Hf(OEt)⁺", "spin": "singlet", "⟨S²⟩_in_ωB97M-V": 0.07, "spins_relaxed": ["singlet", "triplet"], "electronic_energies_of_other_low_spins_over_this_one_eV": {"triplet": {"ωB97M-V": 0.65, "PBE0-D3(BJ)": 0.34, "r²SCAN-D4": 0.23, "B2GP-PLYP-D3(BJ)": 0.57}}, "starts_relaxed": {"by the learned potential": 28, "by DFT": 4}, "in_ωB97X-D3(BJ)": {"parts": [{"part": "Hf", "count": 1, "Hirshfeld_charge_e": 0.95, "Hirshfeld_spin": 0.0}, {"part": "OEt", "count": 1, "distances_Å": {"Hf–O": 1.79}, "Hirshfeld_charge_e": 0.05, "Hirshfeld_spin": 0.0}], "zero_point_energy_eV": 1.924, "atoms_Å": "Hf 0.000 0.000 0.000; C 3.938 0.674 0.169; C 2.910 0.669 1.274; O 1.594 0.370 0.726; H 3.998 -0.301 -0.318; H 3.712 1.439 -0.576; H 4.915 0.899 0.602; H 2.813 1.638 1.764; H 3.100 -0.101 2.022"}}], "notes_on_the_results": {"doubts": ["In the reference determinant of CCSD(T), Hf(OEt)⁺ is a mixture of spins (⟨S²⟩ is 0.42, against 0.00 for a pure singlet), which makes CCSD(T) less sure.", "In ωB97M-V, Hf⁺ is a mixture of spins (⟨S²⟩ is 0.91, against 0.75 for a pure doublet), and no energy is corrected for that.", "OEt keeps 1 imaginary mode, of up to 64i cm⁻¹, which pushing the atoms that way didn't remove.", "In ωB97M-V, Hf(OEt)⁺ at the neutral's structure is a mixture of spins (⟨S²⟩ is 0.17, against 0.00 for a pure singlet), and no energy is corrected for that."]}, "run_times": ["search over shapes, conformers and spins, with the learned potential OrbMol-v2 (9 atoms): 27 s on 4 vCPUs (AMD EPYC).", "ωB97X-D3(BJ) relaxations of a neutral species, with its vibrations, and its single points in four functionals and with spin–orbit coupling, and its ions at that structure, its Hartree–Fock orbitals and its dipole in small fields, in PySCF, 3 runs (1 to 9 atoms): 173 to 1,555 s each on 4 vCPUs (AMD EPYC).", "CCSD(T) in a quadruple-zeta basis, in PySCF, 3 runs (9 atoms): 745 to 1,015 s each on 8 vCPUs (AMD EPYC).", "search over the ions' shapes, conformers and spins, with the learned potential OrbMol-v2, 2 runs (8 to 9 atoms): 47 to 68 s each on 4 vCPUs (AMD EPYC, Intel Xeon).", "ωB97X-D3(BJ) relaxations of a cation, with its vibrations, and its single points in four functionals and with spin–orbit coupling, in PySCF, 3 runs (1 to 9 atoms): 96 to 603 s each on 4 vCPUs (AMD EPYC).", "ωB97X-D3(BJ) relaxations of an anion, in PySCF, 2 runs (1 to 9 atoms): 20 to 1,423 s each on 4 vCPUs (AMD EPYC).", "CCSD(T) in a quadruple-zeta basis, in PySCF, 5 runs (1 to 8 atoms): 28 to 244 s each on 4 vCPUs (AMD EPYC).", "ωB97X-D3(BJ) relaxations of an anion, with its vibrations, and its single points in four functionals and with spin–orbit coupling, in PySCF (8 atoms): 289 s on 4 vCPUs (AMD EPYC).", "a repeat of two charges' ωB97M-V single points, for the orbital between them, in PySCF (9 atoms): 60 s on 4 vCPUs (AMD EPYC)."]}